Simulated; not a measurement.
{"formula": "VZn", "space_group": "P4/mmm", "property": "magnetic ground state among collinear orders", "method": {"name": "r²SCAN", "program": "dft", "known_error": "On metals of V to Ni other than oxides and halides in our tests, it told rightly whether a magnet has a net moment or is an antiferromagnet in 82 of 96, made strong magnets' net moments 14% too large on average, and gave moments to 13 of 22 that have no magnetic order. Its competing phases and elements may have used any of our builds. Put on one zero, their energies agreed within 0.13 meV per atom in nine of ten, but about one magnetic run in fifty ended in another state."}, "notes": ["The moments are spins alone, and a site's is that within a sphere whose radius is about 0.4 of its atom's shortest bond.", "Plain r²SCAN's moments in the antiferromagnetic metals that we tested were about right where the measured ones are large, but 1 to 2 μB too high where those are about 2 μB or less. Plain r²SCAN also gives moments, small or large, to many metals that have no magnetic order.", "r²SCAN's large moments on V made several metals' volumes over 5% too large in our tests."], "caution": "Some of these results are doubtful; see the notes after them.", "values": {"magnetic_order": "antiferromagnetic", "kind_of_order_is_decided_in_this_method": true, "net_moment_μB_per_formula_unit": 0.0, "site_moments_μB": {"V": [1.63, -1.63]}, "list_of_orders": [{"order": "the ground state's order (spins opposed in all of the V–V pairs at 2.60 Å and all at 4.10 Å)", "energy_meV_per_magnetic_atom": -198}, {"order": "spins opposed in all of the V–V pairs at 2.60 Å and none at 4.10 Å", "energy_meV_per_magnetic_atom": -105}, {"order": "spins opposed in half of the V–V pairs at 2.60 Å and none at 4.10 Å", "energy_meV_per_magnetic_atom": -56}, {"order": "spins opposed in none of the V–V pairs at 2.60 Å and all at 4.10 Å (0.4 μB on V)", "energy_meV_per_magnetic_atom": -2.5}, {"order": "parallel spins (0.2 μB on V)", "energy_meV_per_magnetic_atom": 0}]}, "structure": {"cell": {"a": 2.596, "c": 4.101}, "sites": [["V", "1a", 0, 0, 0], ["Zn", "1d", 0.5, 0.5, 0.5]], "relaxed_in": "r²SCAN", "starting_structure": "a calculated one from the Open Quantum Materials Database"}, "ground_state": {"method": "r²SCAN", "program": "dft", "energy_above_hull_meV_per_atom": 0}, "notes_on_the_results": {"notes": ["By their coarse meshes of k-points, the list's energies can be several meV off.", "The crystal's relaxation began in space group Cmmm with 2 atoms in the primitive cell, and ended within 0.03 Å of the higher symmetry of space group P4/mmm.", "Spins are opposed in all of the V–V pairs at 2.60 Å and in none at 3.67 Å. The spins form alternating (111) layers, 1.7 Å apart.", "This is the lowest state found from 17 collinear starts. The list's distances and energies, per V, are from rougher runs with fewer k-points, on one structure close to the final one. With the two compared states relaxed and with the full k-points, this state lies 176 meV per V below the state without moments."]}}